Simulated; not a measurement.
{"formula": "FeRu6Ga5", "space_group": "Cmmm", "property": "plasma frequency and Fermi velocity", "method": {"name": "r²SCAN", "program": "The DFT code and BoltzTraP2 26.3.1", "known_error": "In our tests on 28 metals, its plasma frequencies missed the measured ones by 13% in the median and were mostly too high, most of all in the magnets Fe and FeSn, at 1.7 and 2.6 times the measured."}, "notes": ["The sums over the Fermi surface are at 300 K, without spin–orbit coupling. The plasma frequency is Drude's, unscreened. All electrons are taken to have one mean free path λ, which isn't calculated. Correlations that make electrons heavier are left out.", "These are the figures of the magnetic order that is given, and can change much with that order.", "The remaining notes are on the crystal's structure and ground state.", "r²SCAN puts the magnetic metals Cr, Fe and Co too low in energy beside many of their compounds, so one that has been made can seem unstable, most of all where that element is among its competing phases.", "r²SCAN can give a metal moments that are too large, or that the real one lacks, and can choose the wrong order."], "caution": "Some of these results are doubtful; see the notes after them.", "values": {"plasma_frequency_eV": 3.82, "rms_fermi_velocity_1e5_m_per_s": 3.05, "resistivity_times_mean_free_path_1e-16_ohm_m2": 11.8, "lowest_plasma_frequency_eV": 3.31, "highest_plasma_frequency_eV": 4.38, "resistivity_times_mean_free_path_along_best_axis_1e-16_ohm_m2": 9.1, "resistivity_times_mean_free_path_along_worst_axis_1e-16_ohm_m2": 14.7}, "structure": {"cell": {"a": 4.23, "b": 12.691, "c": 5.977}, "sites": [["Fe", "2a", 0, 0, 0], ["Ru", "4l", 0, 0.5, 0.2503], ["Ru", "8n", 0, 0.1662, 0.2499], ["Ga", "2d", 0, 0, 0.5], ["Ga", "4i", 0, 0.3355, 0], ["Ga", "4j", 0, 0.3337, 0.5]], "relaxed_in": "r²SCAN", "starting_structure": "a calculated one from the Alexandria database"}, "ground_state": {"method": "r²SCAN", "program": "dft", "energy_above_hull_meV_per_atom": 1, "magnetic_order": "antiferromagnetic"}, "notes_on_the_results": {"notes": ["The plasma frequency is 4.38 eV along a, 3.68 along b and 3.31 along c, with a root mean square of 3.82. On their own k-mesh, these sums have 0.80 states per eV and atom at the Fermi level.", "The resistivity times λ is 9.10 × 10⁻¹⁶ Ω m² along a, 13.2 along b and 14.7 along c, with a harmonic mean of 11.8.", "A check of the slopes at some points suggests that the interpolation makes the plasma frequency about 4% too low."]}, "run_times": {"this_property": ["r²SCAN single point with band energies, 83 runs (24 atoms, 288 k-points, spin-polarised): from 47 s (bands at 66 k-points) to 3.4 min (bands at 320 k-points) on 16 vCPUs (AMD EPYC), summing to 3.0 h.", "BoltzTraP2, band interpolation and Boltzmann transport, 5 runs (24 atoms): from 4 s (34 bands, 66 irreducible k-points) to 48 s (36 bands, 2,024 irreducible k-points) on 4 vCPUs (AMD EPYC), summing to 87 s.", "BoltzTraP2, band interpolation and Boltzmann transport, 2 runs (24 atoms, 36 bands): 2.3 min (5,607 irreducible k-points) and 17 min (15,026 irreducible k-points) on 32 vCPUs.", "Together these used 59 vCPU-hours."]}}